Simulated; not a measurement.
{"formula": "CsRb2AlAs2", "space_group": "Ibam", "property": "refractive index and optical absorption", "method": {"name": "r²SCAN+rVV10 by independent particles, moved to HSE06's gap, without excitons, local fields, phonons or spin–orbit coupling", "program": "dft", "known_error": "In our tests on 54 crystals with direct gaps over 1.2 eV, it missed the refractive index measured below the gap by 3% on average, while Abbe numbers were about a quarter too high, and absorption near the edge was often only half the measured."}, "notes": ["The onsets share the error of HSE06's gap. In our tests on 150 semiconductors to which it gave 1 to 4 eV, HSE06 missed the measured gap by 0.3 eV on average, and was up to about 1 eV too narrow in ionic ones."], "caution": "Some of these results are doubtful; see the notes after them.", "structure": {"cell": {"a": 8.5, "b": 14.501, "c": 6.839}, "sites": [["Cs", "4a", 0, 0, 0.25], ["Rb", "8j", 0.2029, 0.3213, 0], ["Al", "4b", 0.5, 0, 0.25], ["As", "8j", 0.1635, 0.5886, 0]], "relaxed_in": "r²SCAN+rVV10", "starting_structure": "a calculated one from the Alexandria database"}, "values": {"refractive_index_at_long_wavelengths": 2.55, "electronic_permittivity": 6.51, "refractive_index_at_589_nm": 2.91, "refractive_index_at_589_nm_by_polarisation": {"along a": 3.18, "along b": 2.63, "along c": 2.92}, "birefringence_at_long_wavelengths": 0.186, "birefringence_at_589_nm": 0.551, "abbe_number": null, "onset_of_direct_absorption_at_1_per_μm_eV": 1.41, "onset_above_band_gap_eV": 0.4, "onset_of_direct_absorption_at_10_per_μm_eV": 2.02, "direct_absorption_at_589_nm_per_μm": 11, "efficiency_of_an_ideal_solar_cell_0.5_μm_thick_by_direct_absorption_percent": 21.2}, "ground_state": {"method": "r²SCAN+rVV10", "program": "dft", "energy_above_hull_meV_per_atom": 36, "magnetic_order": "none"}, "notes_on_the_results": {"notes": ["Every transition is moved up by 0.36 eV, which makes the least direct gap 1.01 eV, as in HSE06. That is also its band gap.", "The transition across r²SCAN+rVV10's least direct gap, at Γ, is forbidden or nearly so: its Kane energy 2|p|²/m is under 0.01 eV. The first transition at that point whose mean Kane energy is 1 eV or more lies 0.38 eV higher.", "Direct absorption that is under 1 per μm, but can still matter in a thick piece, begins at the least direct gap of 1.01 eV.", "Some polarisation reaches 1 per μm at 1.39 eV, and at 1.63 eV all of them do, a spread of 0.24 eV. By axis, it is first reached at 1.41 eV along a, 1.39 eV along b and 1.63 eV along c.", "Up to 8 eV, the mean ε₂, smoothed by 0.1 eV, has peaks of 3.0 at 2.1 eV, 6.6 at 2.8 eV and 8.6 at 4.5 eV.", "Light of 589 nm lies above the direct gap, so the index there is the real part of a complex one, which we haven't tested and which can change fast with the wavelength. The mean index rises by 0.1818 from 656 to 486 nm, for an Abbe number of 10.5, which doesn't count, since the crystal absorbs at or near those wavelengths.", "Sunlight (AM1.5G) offers 47.5 mA/cm² above the band gap of 1.01 eV, of which a film 500 nm thick on a mirror, with no reflection at its front, absorbs 32.3. With only the radiative loss of a perfect absorber with that gap, a film's efficiency would be 21.2%.", "The remaining notes are on the crystal's structure and ground state.", "At its size, the gap in r²SCAN+rVV10 is typically 20 to 40% too narrow, by our tests, and can be under half the real one."]}, "run_times": {"this_property": ["HSE06 single point with band energies (12 atoms, 32 k-points, bands at 4 k-points): 38 s on 16 vCPUs (Intel Xeon).", "r²SCAN+rVV10 single point with independent-particle optics (12 atoms, 75 k-points, 132 bands, k·p interpolation between the k-points): 2.1 min on 4 vCPUs (Intel Xeon).", "r²SCAN+rVV10 single point with independent-particle optics (12 atoms, 75 k-points, 1 k-point for the optics, 21 empty bands): 70 s on 4 vCPUs (Intel Xeon).", "Together these used 23 vCPU-minutes."]}}